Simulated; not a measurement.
{"formula": "NaCa2PuO6", "space_group": "P2_1/c", "property": "magnetic ordering temperature, exchange couplings and magnons", "method": {"name": "r²SCAN+U (U = 1 eV on Pu) fit to collinear orders' energies, with a classical Monte Carlo", "program": "The DFT code and UppASD 6.0.2", "known_error": "Our tests had too few crystals with such spins to give its error."}, "notes": ["These values belong to the calculated collinear order, which may well not be the real one, and another order would have others.", "The couplings are from the energies of collinear orders, with the relaxed crystal held. 17 runs were made, in cells of up to 40 atoms. The k-meshes have 16 to 36 points.", "The Curie–Weiss temperature is much rougher than an ordering temperature, and can have the wrong sign where couplings compete.", "With the same couplings, quantum spins S would have mean-field and Curie–Weiss temperatures (S + 1)/S times as large as these classical ones.", "With a U the couplings and magnons may still be too strong. Classical spins order too low, which can hide that in the temperature.", "The remaining notes are on the crystal's structure and ground state.", "With spin–orbit coupling a gap in r²SCAN+U is usually too narrow, so it needn't be nearer the real one than the gap without.", "r²SCAN+U can choose the wrong magnetic order, or give one to a crystal that really has none."], "caution": "The crystal's structure or ground state is in some doubt; see the notes after the results.", "structure": {"cell": {"a": 5.632, "b": 5.889, "c": 9.784, "beta": 123.06}, "sites": [["Na", "2a", 0, 0, 0], ["Ca", "4e", 0.2127, 0.059, 0.7371], ["Pu", "2d", 0.5, 0, 0.5], ["O", "4e", 0.1656, 0.1801, 0.4508], ["O", "4e", 0.2385, 0.7288, 0.4101], ["O", "4e", 0.4134, 0.075, 0.2783]], "relaxed_in": "r²SCAN+U (U = 1 eV on Pu)", "starting_structure": "a calculated one from the Alexandria database"}, "values": {"curie_temperature_K": null}, "ground_state": {"method": "r²SCAN+U", "program": "dft", "energy_above_hull_meV_per_atom": 0, "magnetic_order": "ferromagnetic", "kind_of_order_is_decided_in_this_method": false}, "notes_on_the_results": {"notes": ["Because of the f moments of Pu, none of the figures below is given as a value.", "They are fitted to E = −Σ J e·e over pairs of unit vectors, so a positive J favours parallel spins. There are 6 couplings, out to 8.2 Å, which take in those of longer bonds. The fit has no separate term for one bond within that reach, at 8.15 Å, so its coupling is either missing or taken in by others. The fit misses the energies by 0.00 meV per spin, where those energies span 0.95 meV per spin. The spins are Pu 1.0 μB, by the orders' net moments. Spin–orbit coupling is left out, and the functional describes the f moments of Pu badly, so what follows may be far from the truth.", "The chief couplings in meV, each with the first atom's number of such neighbours: Pu–Pu +0.07 (2 at 5.63 Å), +0.18 (4 at 5.71 Å), +0.06 (4 at 5.85 Å), −0.04 (2 at 5.89 Å), 0.00 (2 at 8.15 Å), 0.00 (2 at 8.20 Å).", "All of one atom's couplings add up to: Pu +1.00 meV.", "In the model this order is stable against every small turn, so no spiral, canting or other order lies lower.", "In a classical Monte Carlo (UppASD) it orders at 2.9 K, against 3.9 K in mean field. The Curie–Weiss temperature is +3.9 K for these classical spins.", "Magnons, by UppASD's linear spin-wave theory without anisotropy: their band is 3.8 meV wide, and the stiffness D of ħω = Dq² is 9.4 meV Å², the geometric mean of three principal values that run from 5.6 to 19. That is an exchange stiffness A of 0.03 pJ/m.", "The remaining notes are on the crystal's structure and ground state.", "The ground state's moments on plutonium are the spins alone, without the orbital moments that spin–orbit coupling brings. The real moments on plutonium, and their order, may be quite different, or they may vanish.", "The magnetic order is undecided, since the lowest states are too close to rank with confidence.", "The gap depends on the order: in r²SCAN+U and on the same k-points, another state, with opposed spins and no net moment, has a gap that is 0.08 eV wider."]}, "run_times": {"this_property": ["r²SCAN+U single point, 16 runs (spin-polarised): from 26 s (20 atoms, 36 k-points) to 83 s (40 atoms, 16 k-points) on 16 vCPUs (Intel Xeon), summing to 12 min.", "r²SCAN+U single point (20 atoms, 36 k-points, spin-polarised): 85 s on 4 vCPUs (Intel Xeon).", "UppASD, classical Heisenberg Monte Carlo temperature scan with the model's ground state and spin waves (2 spins and 16 couplings per cell, supercells of some thousands of spins): 19 s on 16 vCPUs (AMD EPYC).", "Together these used 3.4 vCPU-hours."]}}